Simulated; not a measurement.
{"formula": "SrIrGe3", "space_group": "I4mm", "property": "surface energy and work function", "of": {"face": "(1 0 1)", "terminations": ["Sr, with Ge at 1.01 Å and Ir at 1.43 Å beneath it as cut", "Ge, with Ge at 0.65 Å and Ir at 1.62 Å beneath it as cut"]}, "method": {"name": "r²SCAN on a slab", "program": "dft", "known_error": "In our r²SCAN tests, work functions were 0.2 eV too low on average and up to 0.7 (37 faces of 16 crystals), and five elements' mean surface energies within 21% of measurement; compounds' are untested."}, "notes": ["The surface stress is rough: in our test on one face of a metal, it went from 0.8 to 1.9 N/m with the mesh and the thickness.", "The cut breaks 24.2 Sr–Ge (3.29 to 3.40 Å), 8.1 Sr–Ir (3.51 Å), 4.0 Ge–Ge (2.75 Å) and 4.0 Ir–Ge (2.47 Å) bonds per nm², for the two new faces together.", "The slab's two sides differ, so its energy and stress are their means, and any pair of numbers is in the order of the terminations.", "The slab is bare and stoichiometric. A learned potential (PET-OMat) chose its cut and starting positions, from which r²SCAN relaxed it, with its middle held. A reconstruction may have been missed, and no other thickness was tried.", "The values leave out spin–orbit coupling."], "structure": {"cell": {"a": 4.48, "c": 10.097}, "sites": [["Sr", "2a", 0, 0, 0], ["Ir", "2a", 0, 0, 0.3499], ["Ge", "2a", 0, 0, 0.5879], ["Ge", "4b", 0, 0.5, 0.2462]], "relaxed_in": "r²SCAN", "starting_structure": "a calculated one from the Materials Project", "slab": {"atoms": 20, "thickness_A": 16.4, "surface_cell": {"a": 4.48, "b": 5.96, "gamma": 112.1}}}, "values": {"mean_surface_energy_J_per_m2": 1.03, "work_function_eV": [2.24, 4.63], "mean_tensile_surface_stress_averaged_over_directions_N_per_m": 1.3, "outer_atoms_move_out_from_slab_middle_A": [{"Sr": -0.23}, {"Ge": -0.06}]}, "ground_state": {"method": "r²SCAN", "program": "dft", "energy_above_hull_meV_per_atom": 0, "magnetic_order": "none"}, "notes_on_the_results": {"notes": ["Another cut of this face gives 1.01 J/m², as the mean of its two sides."]}, "run_times": {"this_property": ["The learned potential PET-OMat, first guess at the structure, which DFT may not use (5 atoms): 13 s on 4 vCPUs (AMD EPYC).", "The learned potential PET-OMat, screening and relaxations of candidate slabs, 3 runs (at most 112 atoms): from 27 s (1 face) to 2.3 min (12 faces) on 16 vCPUs (AMD EPYC), summing to 3.4 min.", "r²SCAN relaxation in a fixed cell, 6 runs (cell with vacuum): from 14 s (15 atoms, 81 k-points, 4 steps) to 3.4 min (40 atoms, 35 k-points, 7 steps) on 16 vCPUs (AMD EPYC), summing to 7.6 min.", "r²SCAN single point, 8 runs: from 28 s (10 atoms, 1,053 k-points) to 2.5 min (40 atoms, 70 k-points, cell with vacuum) on 16 vCPUs (AMD EPYC), summing to 9.3 min.", "r²SCAN single point, 3 runs: from 29 s (5 atoms, 13×13×13 k-mesh) to 88 s (5 atoms, 2,704 k-points) on 4 vCPUs (AMD EPYC), summing to 2.9 min.", "Together these used 5.6 vCPU-hours.", "These runs were for 6 cuts of its faces together."]}}